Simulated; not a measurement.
{"formula": "Cs2PtP2", "space_group": "Cmcm", "property": "relaxed structure and formation energy", "method": {"name": "r²SCAN+rVV10", "program": "our DFT code"}, "notes": ["A learned potential took the relaxation's first steps, and DFT finished it. No distortion of lower symmetry was looked for, except any that an order of spins or orbitals brings, so the crystal may be unstable against one.", "The values with spin–orbit coupling rest on a further run, with no atom moved. All the others leave it out. In our tests on six compounds, our DFT code and VASP differed by 0.01 eV per atom on average in the coupling's effect on the formation energy.", "The hull is built from a list of measured and predicted phases of these elements, in the same method. Most of those were relaxed by a learned potential and then loosely by DFT, which in a few left the potential's cell as it was.", "In our tests the cohesive energies of 22 transition metals missed by 0.4 eV per atom on average, and a compound carries its elements' errors in proportion.", "A label such as Cs1 counts that element's sites, in the structure's order.", "The formation energy is relative to bcc Cs, fcc Pt and black P (measured enthalpies usually start from red P or else from white P, which lies higher).", "Our list of phases has no other structure of this formula, so none was compared."], "caution": "Some of these results are doubtful; see the notes after them.", "structure": {"cell": {"a": 6.756, "b": 14.771, "c": 6.249}, "sites": [["Cs", "4c", 0, 0.2119, 0.25], ["Cs", "4c", 0, 0.5839, 0.25], ["Pt", "4a", 0, 0, 0], ["P", "8g", 0.1614, 0.9012, 0.25]], "relaxed_in": "r²SCAN+rVV10", "before_relaxation": {"source": "a calculated one, made by putting other elements into a structure from the Materials Project or the Crystallography Open Database and relaxing it with the learned potential PET-OMat", "space_group": "Cmcm", "cell": {"a": 6.952, "b": 14.98, "c": 6.489}, "sites": [["Cs", "4c", 0, 0.2126, 0.25], ["Cs", "4c", 0, 0.5784, 0.25], ["Pt", "4a", 0, 0, 0], ["P", "8g", 0.1561, 0.904, 0.25]]}}, "values": {"formation_energy_eV_per_atom": -0.684, "energy_above_hull_meV_per_atom": 0, "cohesive_energy_eV_per_atom": 3.64, "band_gap_eV": 0.86, "gap_is_direct": false, "least_direct_gap_eV": 1.04, "density_g_per_cm3": 5.57, "volume_Å3_per_atom": 31.18, "magnetic_order": "none", "formation_energy_with_spin_orbit_eV_per_atom": -0.669, "band_gap_with_spin_orbit_eV": 0.83, "least_direct_gap_with_spin_orbit_eV": 1.03, "dimensions_of_bonding": 3, "is_polar": false, "nearest_neighbours_Å": {"P–P": 2.18, "Pt–P": 2.4, "Cs–Pt": 3.5, "Cs–P": 3.54}, "neighbours": {"Cs1": "2 Pt at 3.50 Å, 6 P (2 at 3.61 and 4 at 3.71 Å) and 4 Cs (2 at 3.87 and 2 at 4.34 Å)", "Cs2": "6 P (2 at 3.54 and 4 at 3.88 Å), 6 Cs (2 at 3.87, 2 at 3.99 and 2 at 4.34 Å) and 4 Pt at 3.92 Å", "Pt": "4 P at 2.40 Å, 2 Pt at 3.12 Å and 2 Cs at 3.50 Å", "P": "1 P at 2.18 Å, 2 Pt at 2.40 Å and 6 Cs at 3.54 to 3.88 Å"}, "lowest_mixture_of_other_formulas": [{"formula": "CsPtP", "space_group": "P2_1/c", "share_of_atoms": 0.6, "formation_energy_eV_per_atom": -0.719, "structure_is_from": "Alexandria"}, {"formula": "Cs5P4", "space_group": "C2/m", "share_of_atoms": 0.257, "formation_energy_eV_per_atom": -0.573, "structure_is_from": "Alexandria"}, {"formula": "Cs2P3", "space_group": "Fmmm", "share_of_atoms": 0.143, "formation_energy_eV_per_atom": -0.621, "structure_is_from": "the Materials Project"}], "energy_above_that_mixture_meV_per_atom": -17}, "notes_on_the_results": {"notes": ["Through its 4 P, Pt shares edges with 2 Pt. That count leaves out Cs.", "The relaxed crystal is itself among the listed phases, one built by analogy with a form of Cs₂PdP₂.", "No moments survive from a start with parallel spins.", "The band gap is indirect, from Γ to a point near k = (0.6, 0, 0.29). The least direct gap lies at a point near k = (0.58, 0, 0). Here k is in the reciprocal axes of the conventional cell.", "At its size, the gap in r²SCAN+rVV10 is typically 20 to 40% too narrow, by our tests, and can be under half the real one."], "on_the_method": {"known_error": "On compounds with a large volume per atom in our tests, it missed measured formation enthalpies by 0.06 eV per atom and volumes by 1.7% on average. Its competing phases and elements may have used any of our builds. Put on one zero, their energies agreed within 0.13 meV per atom in nine of ten, but about one magnetic run in fifty ended in another state."}}, "run_times": {"relaxation_and_ground_state": ["Our DFT code, r²SCAN+rVV10 single point, 3 runs (10 atoms): from 12 s (48 k-points) to 17 s (36 k-points, spin-polarised) on 4 vCPUs (Intel Xeon), summing to 44 s.", "Our DFT code, r²SCAN+rVV10 relaxation (10 atoms, 36 k-points, 6 steps): 15 s on 4 vCPUs (Intel Xeon).", "Our DFT code, r²SCAN+rVV10 relaxation (10 atoms, 64 k-points, 2 steps): 8 s on 16 vCPUs (AMD EPYC).", "Our DFT code, r²SCAN+rVV10 single point with band energies (10 atoms, 90 k-points, bands at 97 k-points): 7 s on 16 vCPUs (AMD EPYC).", "Our DFT code, r²SCAN+rVV10 single point with band energies (10 atoms, 90 k-points, bands at 21 k-points): 14 s on 4 vCPUs (Intel Xeon).", "Our DFT code, r²SCAN+rVV10+SOC single point with band energies (10 atoms, 48 k-points, bands at 12 k-points): 6 s on 16 vCPUs (AMD EPYC).", "Together these used 10 vCPU-minutes."]}}